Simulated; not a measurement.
{"formula": "CeTe", "space_group": "Pm-3m", "property": "band gap", "method": {"name": "HSE06, without phonons or spin–orbit coupling", "program": "dft", "known_error": "In our tests HSE06 left no gap in two magnets that are measured to have one of about 1 eV or more."}, "notes": ["The calculation keeps the crystal's symmetry, so it could miss a gap that needs orbitals or charges to order, or atoms to pair.", "The remaining notes are on the crystal's structure and ground state.", "r²SCAN leaves the 4f electron of trivalent Ce at the Fermi level, which can make an insulator a metal. A partly filled 4f shell has several states in r²SCAN, and a calculation can end in one that is up to 0.1 eV per atom above the lowest.", "r²SCAN+rVV10 can give a metal moments that are too large, or that the real one lacks, and can choose the wrong order."], "caution": "Some of these results are doubtful; see the notes after them.", "structure": {"cell": {"a": 3.893}, "sites": [["Ce", "1a", 0, 0, 0], ["Te", "1b", 0.5, 0.5, 0.5]], "relaxed_in": "r²SCAN+rVV10", "starting_structure": "a calculated one from the Open Quantum Materials Database"}, "values": {"band_gap_eV": 0.0}, "ground_state": {"method": "r²SCAN+rVV10", "program": "dft", "energy_above_hull_meV_per_atom": 94, "band_gap_eV": 0.0, "band_gap_with_spin_orbit_eV": 0.0, "magnetic_order": "ferromagnetic", "kind_of_order_is_decided_in_this_method": false}, "notes_on_the_results": {"notes": ["Neither spin has a gap at the Fermi level in HSE06.", "HSE06's state is the lower of two that were found with the d or f orbitals filled differently, by 398 meV per atom.", "The remaining notes are on the crystal's structure and ground state.", "The crystal lies 94 meV per atom above another structure of this formula, a measured one (COD 9008617) in space group Fm-3m.", "The magnetic order is undecided, since the states that were compared may fill their orbitals differently."]}, "run_times": {"this_property": ["HSE06 single point with band energies, 2 runs (2 atoms, 256 k-points, bands at 4 k-points, spin-polarised): 81 s to 1.7 min each on 16 vCPUs (AMD EPYC).", "PBEsol+U single point, 2 runs (2 atoms, 54 k-points, spin-polarised): 4 to 5 s each on 4 vCPUs (AMD EPYC).", "PBEsol+U search for the lowest filling of the orbitals (2 atoms, 54 k-points, spin-polarised, light settings): 9 s on 4 vCPUs (AMD EPYC).", "Together these used 50 vCPU-minutes."]}}